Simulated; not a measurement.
{"formula": "RhO2", "space_group": "P4_2/mnm", "property": "band gap", "method": {"name": "HSE06, without phonons or spin–orbit coupling", "program": "dft"}, "notes": ["HSE06 exaggerates a metal's splitting of the spins, and can make a half-metal of one that really has no such gap, or no moments.", "The calculation keeps the crystal's symmetry, so it could miss a gap that needs orbitals or charges to order, or atoms to pair.", "Spin–orbit coupling, which is left out, can open a gap in a partly filled 4d or 5d shell.", "An atomic sphere holds only a third to three quarters of a 4d or 5d ion's spin.", "The remaining notes are on the crystal's structure and ground state.", "Without a U, r²SCAN can turn an insulating oxide or halide with moments into a metal.", "r²SCAN can give a metal moments that are too large, or that the real one lacks, and can choose the wrong order."], "caution": "Some of these results are doubtful; see the notes after them.", "values": {"band_gap_eV": 0.0, "gap_of_one_spin_eV": 1.75, "sizes_of_the_largest_moments_within_atomic_spheres_μB": {"Rh": 0.46, "O": 0.21}}, "structure": {"cell": {"a": 4.495, "c": 3.089}, "sites": [["Rh", "2a", 0, 0, 0], ["O", "4f", 0.3063, 0.3063, 0]], "relaxed_in": "r²SCAN", "starting_structure": "a measured one from the Crystallography Open Database"}, "ground_state": {"method": "r²SCAN", "program": "dft", "energy_above_hull_meV_per_atom": 0, "band_gap_eV": 0.0, "magnetic_order": "ferromagnetic", "kind_of_order_is_decided_in_this_method": false}, "notes_on_the_results": {"notes": ["It is a half-metal in HSE06: the majority spin has a gap of 1.75 eV, with the Fermi level about 0.6 eV above the gap's lower edge.", "In r²SCAN it isn't a half-metal.", "The remaining notes are on the crystal's structure and ground state.", "The magnetic order is undecided, since the lowest states are too close to rank with confidence.", "The ground state leaves out spin–orbit coupling, which is strong on Rh, and can change or remove the moments, and with them the order and any gap."], "on_the_method": {"known_error": "In our tests HSE06 and r²SCAN disagreed on which magnets are half-metals, as on Co₂MnSi and Co₂FeSi, and we have no test of one spin's gap against measurement."}}, "run_times": {"this_property": ["HSE06 single point with band energies, 2 runs (6 atoms, 250 k-points, bands at 7 k-points, spin-polarised): 98 s to 1.7 min each on 16 vCPUs (AMD EPYC).", "PBEsol+U single point, 9 runs (6 atoms, 54 k-points, spin-polarised): 2 to 12 s each on 4 vCPUs, summing to 51 s.", "PBEsol+U search for the lowest filling of the orbitals (6 atoms, 54 k-points, spin-polarised, light settings): 7 s on 4 vCPUs (AMD EPYC).", "Together these used 58 vCPU-minutes."]}}